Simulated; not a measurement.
{"formula": "ThNBr", "space_group": "P4/nmm", "property": "point defect", "of": {"defect": "N on Br's site"}, "method": {"name": "HSE06 supercell at one k-point, with the atoms held where r²SCAN+rVV10 left them after a search in PBEsol, and corrected for its size", "program": "VASP 6.6.1, with our DFT code for the band gap and the permittivities, and pydefect 0.10.1 for the correction"}, "notes": ["Charges from +4 to −2 were calculated, in a supercell of 48 atoms whose images lie 11.2 Å apart. There, at one mean-value k-point, away from Γ, VASP relaxed 23 defect structures with PBEsol, and then, with r²SCAN+rVV10, the best at each charge that the defect held. A relaxation stops, often at its first step in the second functional, once it is predicted to gain under 4 meV more in the first or 8 meV in the second, and that gain is counted. One that runs out of steps may have up to 50 meV left. The size correction (after Kumagai and Oba) uses a static permittivity of 11 to 25 by axis.", "VASP then ran HSE06 on seven of the defect's structures and on the perfect cell, with the atoms held. Those are the states that were stable in r²SCAN or might become so, and the hybrid hasn't tested any other charge. The valence-band top is the perfect cell's highest level, moved by r²SCAN's step from its k-point to the true top, and the gap of 3.6 eV is HSE06's by our DFT code. These values leave out spin–orbit coupling, which hardly changes the ground state's gap.", "The remaining notes are on the crystal's structure and ground state.", "The gap in r²SCAN+rVV10 is typically 20 to 30% too narrow, by our tests."], "caution": "Some of these results are doubtful; see the notes after them.", "structure": {"origin_choice": 2, "cell": {"a": 4.093, "c": 7.585}, "sites": [["Th", "2c", 0.25, 0.25, 0.1514], ["N", "2a", 0.75, 0.25, 0], ["Br", "2c", 0.25, 0.25, 0.6334]], "relaxed_in": "r²SCAN+rVV10", "starting_structure": "a calculated one from the Materials Project"}, "values": {"host_band_gap_eV": 3.63, "stable_charges": [4, 3, 2, 1, 0, -2], "further_charges_may_be_stable": true, "transition_levels": [{"charges": "+4/+3", "above_valence_band_eV": 0.57, "below_conduction_band_eV": 3.06}, {"charges": "+3/+2", "above_valence_band_eV": 0.62, "below_conduction_band_eV": 3.01}, {"charges": "+2/+1", "above_valence_band_eV": 1.02, "below_conduction_band_eV": 2.6}, {"charges": "+1/0", "above_valence_band_eV": 1.34, "below_conduction_band_eV": 2.29}, {"charges": "0/-2", "above_valence_band_eV": 2.56, "below_conduction_band_eV": 1.06}]}, "ground_state": {"method": "r²SCAN+rVV10", "program": "our DFT code", "energy_above_hull_meV_per_atom": 0, "magnetic_order": "none"}, "notes_on_the_results": {"notes": ["As the Fermi level rises through the gap, the defect's charge goes from +4 to +3, then +2, then +1, then 0, then −2. (+4/+3) lies 0.57 eV above the valence-band top and 3.06 eV below the conduction-band bottom. (+3/+2) lies 0.62 eV above the valence-band top and 3.01 eV below the conduction-band bottom. (+2/+1) lies 1.02 eV above the valence-band top and 2.60 eV below the conduction-band bottom. (+1/0) lies 1.34 eV above the valence-band top and 2.29 eV below the conduction-band bottom. (0/−2) lies 2.56 eV above the valence-band top and 1.06 eV below the conduction-band bottom. It takes more than one electron at once (negative U), and there the charge −1 lies 0.46 eV higher.", "Counting from the valence-band top, the study from r²SCAN+rVV10's energies, in the same gap, has (+4/+3) at 0.55 eV; (+3/+2) at 0.66 eV; (+2/+1) at 0.93 eV; (+1/0) at 1.36 eV; (0/−2) at 2.35 eV.", "At a charge of −2, it has 5 Th at 2.27 to 3.45 Å, 4 N at 2.69 to 3.37 Å and 2 Br at 3.71 Å, where Br had 6 Th at 3.32 to 3.93 Å, 4 N at 3.45 Å and 4 Br at 3.53 Å (of which 1 Th is now 4.58 Å away and 2 Br are now 4.25 Å away), and lies 1.1 Å off the site. At a charge of 0, it has 4 N at 1.50 to 3.37 Å and 3 Th at 2.33 to 2.47 Å, where Br had 6 Th at 3.32 to 3.93 Å, 4 N at 3.45 Å and 4 Br at 3.53 Å (of which 3 Th are now 3.81 to 5.32 Å away and 4 Br are now 4.04 to 4.99 Å away), and lies 1.9 Å off the site. At a charge of +1, with one unpaired electron and 55% of the atoms' spin on one N, it has 4 N at 1.41 to 3.55 Å and 3 Th at 2.37 to 2.81 Å, where Br had 6 Th at 3.32 to 3.93 Å, 4 N at 3.45 Å and 4 Br at 3.53 Å (of which 3 Th are now 3.93 to 5.17 Å away and 4 Br are now 3.87 to 4.98 Å away), and lies 1.8 Å off the site. At a charge of +2, it has 4 N at 1.53 to 2.95 Å and 4 Th at 2.33 to 3.11 Å, where Br had 6 Th at 3.32 to 3.93 Å, 4 N at 3.45 Å and 4 Br at 3.53 Å (of which 2 Th are now 3.85 to 5.69 Å away and 4 Br are now 4.30 to 5.39 Å away), and lies 2.1 Å off the site. At a charge of +3, with one unpaired electron and 72% of the atoms' spin on three N, it has 4 N at 1.45 to 2.97 Å and 4 Th at 2.41 to 3.15 Å, where Br had 6 Th at 3.32 to 3.93 Å, 4 N at 3.45 Å and 4 Br at 3.53 Å (of which 2 Th are now 3.88 to 5.66 Å away and 4 Br are now 4.29 to 5.41 Å away), and lies 2.1 Å off the site.", "At a charge of +4, HSE06 leaves a force of 1.3 eV/Å, net of any in the perfect cell, on an atom, so that state might gain up to some tenths of an eV by relaxing.", "Much of the conduction-band bottom lies on Th, whose 5f levels r²SCAN+rVV10 misplaces, so the defect's levels are less sure than usual.", "No charge more positive than +4 was calculated, though it may reach one, so a level may be missing. At a charge of +2 and +3 it has moved so far that it is really an interstitial beside a vacancy. Only the nearest neighbours are listed, so longer bonds may be left out.", "In r²SCAN another spin lay about as low at a charge of +2. The hybrid wasn't run with that spin, so such a charge may be more stable than it seems here.", "The charge +3 is stable by only 0.03 eV, which is within this method's error, so it may not be stable at all. HSE06 often makes so wide a gap too narrow, by a few tenths of an eV or, in the widest, by over 2 eV, so levels may lie further from one edge or both than is given, and one just inside the true gap may be missed.", "The remaining notes are on the crystal's structure and ground state.", "The crystal's strongest bonds, judged by their lengths, formed layers before its relaxation, and now form a three-dimensional network."], "on_the_method": {"known_error": "This sort of defect wasn't checked systematically, but donors' levels deeper than 0.1 eV were 0.3 eV from measured ones on average, and anion vacancies' 0.5 eV."}}, "run_times": {"this_property": ["Our DFT code, r²SCAN single point, 2 runs (6 atoms): 5 s (64 k-points) and 7 s (294 k-points) on 4 vCPUs (AMD EPYC).", "Our DFT code, r²SCAN single point with band energies, 2 runs (6 atoms, 64 k-points): 6 s (bands at 10 k-points) and 8 s (bands at 67 k-points) on 4 vCPUs (AMD EPYC).", "Our DFT code, HSE06 single point with band energies (6 atoms, 64 k-points, bands at 1 k-point): 24 s on 16 vCPUs (AMD EPYC).", "Our DFT code, r²SCAN single point with band energies (6 atoms, 144 k-points, bands at 4 k-points): 8 s on 4 vCPUs (AMD EPYC).", "Our DFT code, r²SCAN DFPT Γ-point phonons, permittivity and Born charges with their ground state (6 atoms, 64 k-points, further k-points of its own for the field's response): 33 s on 4 vCPUs (AMD EPYC).", "pydefect, finite-size charge corrections, 33 runs: 2 to 3 s each on 4 vCPUs (AMD EPYC), summing to 75 s.", "Its runs, timed or not, include those on the perfect crystal, and the semilocal search for the defect's structures."]}}